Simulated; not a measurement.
{"formula": "Ba2SmInS5", "space_group": "Cmc2_1", "property": "electric field gradients and quadrupole couplings", "method": {"name": "r²SCAN+rVV10", "program": "our DFT code", "known_error": "In our tests on 74 crystals, 83 quadrupole couplings of various elements lay typically 10% from the measured ones, and within 25% four times in five, though small ones can be far off."}, "notes": ["The gradients are for atoms at rest. Vzz is the tensor's principal value of largest size. A coupling is the size of eQVzz/h, for the isotope's tabulated quadrupole moment Q (Stone, IAEA, INDC(NDS)-0833, 2021). A site's number counts its element's sites in the structure's order.", "Spin–orbit coupling is left out, which can move the gradients at and beside In. In our tests it moved some heavy elements' by next to nothing, and Bi's in Bi₂Se₃ by over half.", "Any hyperfine field from the 4f moments of Sm is left out.", "The remaining notes are on the crystal's structure and ground state.", "Sm is calculated as trivalent, with its 4f electrons held in the core, so their moment and levels are left out. Its PAW file is pslibrary's, regenerated with an added f projector that was set by agreement with VASP.", "Sm's empty 4f level may really lie below the conduction band, and narrow the gap.", "The gap in r²SCAN+rVV10 is usually too narrow, unless a real 4f level lies inside it."], "caution": "Some of these results are doubtful; see the notes after them.", "structure": {"cell": {"a": 4.158, "b": 18.07, "c": 12.89}, "sites": [["Ba", "4a", 0, 0.114, 0], ["Ba", "4a", 0, 0.1329, 0.3706], ["Sm", "4a", 0, 0.2125, 0.6655], ["In", "4a", 0, 0.4528, 0.2414], ["S", "4a", 0, 0.0488, 0.6337], ["S", "4a", 0, 0.2891, 0.0241], ["S", "4a", 0, 0.3172, 0.3121], ["S", "4a", 0, 0.3605, 0.6825], ["S", "4a", 0, 0.4942, 0.9125]], "relaxed_in": "r²SCAN+rVV10", "starting_structure": "a calculated one from the Alexandria database"}, "values": {"sites": {"Ba1": {"Vzz_1e21_V_per_m2": -6.4, "asymmetry": 0.21, "isotope": "137Ba", "quadrupole_coupling_size_MHz": 36.5, "highest_NQR_line_MHz": 18.4}, "Ba2": {"Vzz_1e21_V_per_m2": -4.25, "asymmetry": 0.46, "isotope": "137Ba", "quadrupole_coupling_size_MHz": 24.3, "highest_NQR_line_MHz": 12.6}, "Sm": {"Vzz_1e21_V_per_m2": null}, "In": {"Vzz_1e21_V_per_m2": 11.7, "asymmetry": 0.74, "Vzz_axis": "towards a neighbouring S", "isotope": "115In", "quadrupole_coupling_size_MHz": 218, "highest_NQR_line_MHz": 34.7}, "S1": {"Vzz_1e21_V_per_m2": 9.4, "asymmetry": 0.95, "isotope": "33S", "quadrupole_coupling_size_MHz": 15.8, "highest_NQR_line_MHz": 8.99}, "S2": {"Vzz_1e21_V_per_m2": 0.94, "asymmetry": 0.58, "isotope": "33S", "quadrupole_coupling_size_MHz": 1.57, "highest_NQR_line_MHz": 0.83}, "S3": {"Vzz_1e21_V_per_m2": 5.96, "asymmetry": 0.29, "isotope": "33S", "quadrupole_coupling_size_MHz": 10.0, "highest_NQR_line_MHz": 5.07}, "S4": {"Vzz_1e21_V_per_m2": 1.22, "asymmetry": 0.16, "isotope": "33S", "quadrupole_coupling_size_MHz": 2.05, "highest_NQR_line_MHz": 1.03}, "S5": {"Vzz_1e21_V_per_m2": 11.7, "asymmetry": 0.05, "isotope": "33S", "quadrupole_coupling_size_MHz": 19.7, "highest_NQR_line_MHz": 9.84}}}, "ground_state": {"method": "r²SCAN+rVV10", "program": "our DFT code", "energy_above_hull_meV_per_atom": 7, "magnetic_order_without_4f_moments": "none"}, "notes_on_the_results": {"notes": ["In 10²¹ V/m², Vzz comes out as −4.18 (asymmetry 0.66) at Sm. That isn't given as a value, since the 4f electrons are frozen as a round shell, which leaves out their own gradient.", "By Löwdin's projections, In's p orbital along the axis of Vzz holds 0.49 electrons, and the two across it 0.54 each on average. These counts move charge from anions to cations, so they compare only between sites with like neighbours, and to about 0.03 electron. In our tests an imbalance of under 0.2 electron followed the gradient poorly.", "Where the asymmetry is near 1, Vzz's sign and axis say little."]}, "run_times": {"this_property": ["Our DFT code, r²SCAN+rVV10 single point with electric field gradients (18 atoms, 80 k-points): 23 s on 16 vCPUs (Intel Xeon).", "Our DFT code, r²SCAN+rVV10 single point (18 atoms, 80 k-points): 31 s on 16 vCPUs (Intel Xeon).", "Together these used 14 vCPU-minutes."]}}